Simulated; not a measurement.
{"formula": "C4H6N7NaO2", "space_group": "P2_1/c", "property": "point defect", "of": {"defect": "O vacancy", "site": ["O", "4e", 0.3429, 0.1375, 0.6618]}, "method": {"name": "r²SCAN+rVV10 supercell at one k-point, searched from several starting structures in PBEsol, corrected for its size, and set against HSE06's band edges", "program": "VASP 6.6.1, with our DFT code for the band edges and the permittivity, and pydefect 0.10.1 for the correction", "known_error": "Seven anion vacancies' levels were 0.6 eV from measured ones on average; formation energies were 0.5 eV off for Schottky and Frenkel pairs, nearly all in halides, and a like calculation of neutral oxygen vacancies was 0.8 eV off."}, "notes": ["Only the nearest neighbours are listed, so longer bonds may be left out.", "The remaining notes are on the crystal's structure and ground state.", "The gap in r²SCAN+rVV10 is typically 20 to 30% too narrow, by our tests."], "caution": "Some of these results are doubtful; see the notes after them.", "values": {"stable_charges": null, "transition_levels": null, "formation_energy_with_fermi_level_at_valence_band_top_eV": null, "formation_energy_with_fermi_level_in_mid_gap_eV": null}, "structure": {"cell": {"a": 7.972, "b": 6.94, "c": 14.892, "beta": 114.51}, "sites": [["Na", "4e", 0.1019, 0.2459, 0.0211], ["C", "4e", 0.2726, 0.1119, 0.87], ["C", "4e", 0.3309, 0.6735, 0.9516], ["C", "4e", 0.3659, 0.0028, 0.7351], ["C", "4e", 0.4754, 0.7356, 0.5356], ["O", "4e", 0.1113, 0.9475, 0.1077], ["O", "4e", 0.3429, 0.1375, 0.6618], ["N", "4e", 0.074, 0.5557, 0.8543], ["N", "4e", 0.1619, 0.6301, 0.9447], ["N", "4e", 0.1846, 0.5544, 0.8092], ["N", "4e", 0.3512, 0.1991, 0.9567], ["N", "4e", 0.3477, 0.6283, 0.8686], ["N", "4e", 0.3915, 0.0951, 0.8283], ["N", "4e", 0.4458, 0.6742, 0.6121], ["H", "4e", 0.1357, 0.5369, 0.6776], ["H", "4e", 0.1328, 0.0606, 0.8349], ["H", "4e", 0.2283, 0.6045, 0.6104], ["H", "4e", 0.2429, 0.5859, 0.2145], ["H", "4e", 0.4584, 0.1389, 0.6507], ["H", "4e", 0.4874, 0.5866, 0.2509]], "relaxed_in": "r²SCAN+rVV10", "starting_structure": "a measured one from the Crystallography Open Database"}, "ground_state": {"method": "r²SCAN+rVV10", "program": "our DFT code", "energy_above_hull_meV_per_atom": 222, "magnetic_order": "none"}, "notes_on_the_results": {"notes": ["Charges from +2 to −2 were calculated, in a supercell of 160 atoms whose images lie 10.6 Å apart. There, at one mean-value k-point, away from Γ, VASP relaxed ten defect structures with PBEsol, and then, with r²SCAN+rVV10, the best at each charge that the defect held. A relaxation stops, often at its first step in the second functional, once it is predicted to gain under 4 meV more in the first or 8 meV in the second, and that gain is counted. One that runs out of steps may have up to 50 meV left. The size correction (after Kumagai and Oba) uses a static permittivity of 3.9 to 5.0 by axis. Of two sites it is on the one that is lowest at a charge of 0, by 1.40 eV in PBEsol. Its other charges were started only there, and on another site its levels may differ.", "The band edges are HSE06's, by our DFT code, 5.0 eV apart. Aligned by the mean electrostatic potential, HSE06's valence-band top lies 0.41 eV below r²SCAN+rVV10's, and its conduction-band bottom 0.49 eV above r²SCAN+rVV10's, whose gap is 4.13 eV with the supercell's settings. Unless it is said below, a deep level stays put while those edges move, so its depth changes by that edge's shift.", "The defect's levels aren't settled, since at a charge of +1 a run didn't finish or didn't settle.", "The study goes on without counting those runs of the defect, so none of the numbers below is settled. That leaves no calculated state at a charge of +1, though one there may be stable. It may lie far lower, so any formation energy below may be far too high, and any charge beyond those that were calculated is a guess. As the Fermi level rises through the gap, the defect's charge goes from +2 to 0. (+2/0) isn't settled: at a charge of +1, a state that holds its electron may be missing. Whatever that state's energy, the charges +2 and 0 cross 0.87 eV above the valence-band top and 4.16 eV below the conduction-band bottom. The charge of 0 may not be stable at all, since the state at a charge of +1 may lie lower.", "At a charge of 0, its nearest H (at first 1.00 Å away) moves about 0.15 Å inwards, and one C and one H have formed a bond of 1.09 Å. At a charge of +2, one C atom nearby moves 1.3 Å away from the site, and then has 2 H at 1.09 Å.", "Formation energy, not settled: 0.06 eV with the Fermi level in mid-gap (−1.69 eV at the valence-band top and 0.06 eV at the conduction-band bottom), with a chemical potential, counted from the element at 0 K, of −2.30 eV for O, in equilibrium with elemental C, solid C₃H₆N₆, solid NaCON from our own calculations and solid NaC₃H₂O₃N₃·H₂O from the Materials Project. By these energies the crystal can't form from H₂, N₂ and O₂ at 1000 K and 1 bar (−0.71 eV for H, −1.03 eV for N and −1.10 eV for O), so, of the growths that its competing phases allow, the one that needs the least of those gases is taken, whether or not it is the best. Where the energy is below zero, the defect would form until it had moved the Fermi level. These energies put the crystal 218 meV per atom above its competing phases of other formulas, so it is taken as level with them, which narrows the chemical potentials' range or fixes them.", "At a charge of +1 at least one starting structure didn't settle, or rearranged the whole cell, and is left out.", "These further numbers aren't settled. With a calculated band mass of 4.5 free-electron masses, a hydrogen-like model would bind the electron at a charge of +1 by roughly 13 eV, though it doesn't hold for so tight an orbit."]}, "run_times": {"this_property": ["Our DFT code, r²SCAN single point, 2 runs (80 atoms): 11 s (18 k-points) and 20 s (60 k-points) on 16 vCPUs (AMD EPYC).", "Our DFT code, r²SCAN single point with band energies, 7 runs (80 atoms): from 12 s (18 k-points, bands at 10 k-points) to 35 s (18 k-points, bands at 67 k-points) on 16 vCPUs (AMD EPYC), summing to 2.5 min.", "Our DFT code, HSE06 single point with band energies (80 atoms, 8 k-points, bands at 3 k-points): 3.2 min on 32 vCPUs (AMD EPYC).", "Our DFT code, r²SCAN DFPT Γ-point phonons, permittivity and Born charges with their ground state (80 atoms, 18 k-points, further k-points of its own for the field's response): 5.9 min on 16 vCPUs (AMD EPYC).", "pydefect, finite-size charge corrections, 9 runs: 2 to 4 s each on 4 vCPUs, summing to 33 s.", "Its runs, timed or not, include those on the perfect crystal, and any on an element, but not those behind its hull of competing phases."]}}